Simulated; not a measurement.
{"formula": "C3H6KNO5", "space_group": "P2_1/c", "property": "Bader charges", "method": {"name": "r²SCAN+rVV10, with Bader's analysis of the density", "program": "our DFT code", "known_error": "In our tests on over 100 crystals, our DFT code's and VASP's mean charges of an element differed by 0.01 e in the median, and by about 0.3 e at most, in perchlorates, where our DFT code's match a calculation with all the electrons."}, "notes": ["Sites are numbered by element in the order of the structure's list, and are given only where an element's atoms differ by 0.05 e or more.", "A Bader charge is not an oxidation state: in a salt it's usually smaller, and in an alloy it also counts how the atoms share the space.", "Our own script averages the atoms' charges, and gives any maximum of the density on a bond between two like atoms of a non-metal or metalloid to those atoms.", "The remaining notes are on the crystal's structure and ground state.", "The gap in r²SCAN+rVV10 is typically 20 to 30% too narrow, by our tests."], "structure": {"cell": {"a": 7.407, "b": 12.794, "c": 6.757, "beta": 105.12}, "sites": [["K", "4e", 0.0015, 0.1395, 0.1], ["C", "4e", 0.2983, 0.6715, 0.8908], ["C", "4e", 0.3573, 0.142, 0.5783], ["C", "4e", 0.4959, 0.6851, 0.021], ["O", "4e", 0.0296, 0.5654, 0.8183], ["O", "4e", 0.1936, 0.1769, 0.516], ["O", "4e", 0.2277, 0.7325, 0.7498], ["O", "4e", 0.2742, 0.0132, 0.0443], ["O", "4e", 0.4043, 0.07, 0.7101], ["N", "4e", 0.2066, 0.5894, 0.9381], ["H", "4e", 0.0584, 0.107, 0.6212], ["H", "4e", 0.2635, 0.5379, 0.0524], ["H", "4e", 0.3161, 0.0352, 0.9253], ["H", "4e", 0.3823, 0.5197, 0.638], ["H", "4e", 0.4794, 0.2317, 0.9487], ["H", "4e", 0.4826, 0.1456, 0.3309]], "relaxed_in": "r²SCAN+rVV10", "starting_structure": "a measured one from the Crystallography Open Database"}, "values": {"mean_charges_e": {"K": 0.89, "C": 1.08, "O": -1.18, "N": -0.76, "H": 0.42}, "charges_of_unlike_sites_e": {"C1": 1.55, "C2": 1.73, "C3": -0.03, "O1": -0.79, "O2": -1.28, "O3": -1.27, "O4": -1.27, "O5": -1.3, "H1": 0.63, "H2": 0.5, "H3": 0.62, "H4": 0.62, "H5": 0.08, "H6": 0.08}, "mean_basin_volumes_Å3": {"K": 19.5, "C": 6.0, "O": 16.9, "N": 12.2, "H": 3.4}}, "ground_state": {"method": "r²SCAN+rVV10", "program": "our DFT code", "energy_above_hull_meV_per_atom": 193, "magnetic_order": "none"}, "run_times": {"this_property": ["Our DFT code, r²SCAN+rVV10 single point with Bader charges (64 atoms, 60 k-points): 34 s on 16 vCPUs (AMD EPYC)."]}}